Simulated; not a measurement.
{"material": "GaN with Ca on 16.7% of the cation sites and Hf on 16.7% of the cation sites, as a (0001) film at 0% biaxial strain", "wanted": "its permittivity, stiffness and piezoelectric constants", "series": ["GaN with 8 X on cation sites and 8 Hf on cation sites, in a cell of 48 formula units, as a film at 0% strain: the element X changes", "GaN with 8 Ca on cation sites and 8 X on cation sites, in a cell of 48 formula units, as a film at 0% strain: the element X changes", "GaN with n Ca on cation sites and n Hf on cation sites, in a cell of 48 formula units, as a film at 0% strain: the number n changes", "GaN with 8 Ca on cation sites and 8 Hf on cation sites, in a cell of 48 formula units, as a film: the strain changes"], "method": "Plane-wave PAW DFT in our DFT code, at 0 K, in a neutral periodic cell of 48 formula units, Ga32Ca8Hf8N48, with a smooth cutoff centred at 570 eV (510 in HSE06). Structures were searched with the learned potential PET-MAD, and relaxed on the forces of r²SCAN+rVV10. The cations are in one fixed quasi-random arrangement. The film is a bulk cell with no surfaces, whose plane is held at this strain from the same composition's stress-free wurtzite phase (positive is tensile). Its height is free. Values in r²SCAN, PBEsol and LDA are each relaxed again in that functional, on its own lattice. Gaps are between the last filled and the first empty level on four k-points that include Γ, after a search for lower electronic states, and HSE06's are on the r²SCAN+rVV10 structures. Optical permittivities and Born charges are by perturbation theory, on k-points that our DFT code refines. The ions' harmonic response, the stiffness and the Berry phases are by finite differences on a shifted 2×2×2 k-mesh.", "definitions": "Permittivities are relative and at fixed strain, stiffnesses are at fixed field, and piezoelectric constants are the proper ones. All are those of one domain, with no part from moving walls, hopping defects or a change of phase. Axis 3 is c, from a cation to the anion that it bonds along c, and the tensors are averaged about it. d33f = e33/C33 and e31f = e31 − e33·C13/C33 are a clamped film's, kt² = e33²/(e33² + ε₀·ε33·C33), and the sound speed is the longitudinal one at open circuit. Stiffnesses are the slopes of the stress in the strained state, and C13 is that of σ3. The effective polar frequency is that at which one vibration with all the Born charges' strength would give the ions' part of the permittivity. The shifts are means along axis 3, for a field or a strain along it, and linearity is tested only there. Coordinations are Hoppe's effective ones.", "known_errors": ["Mean errors of r²SCAN+rVV10 against measurements at room temperature, with marks that were set beforehand: undoped wurtzites' stiffness, 5% on 15 values (mark 10%); undoped wurtzites' piezoelectric constants, 17% on 6 values (mark 20%); undoped wurtzites' static permittivity, 8% on 5 values (mark 15%); d33 in wurtzite alloys other than AlScN, 57% on 4 values (mark 30%), which misses; their gain in d33, 37% on 6 changes with doping (mark 50%); wurtzites' optical permittivity, 12% on 11 values (mark 10%) and 37% on 5 changes with doping (mark 50%), which misses.", "For GaN alone, the sizes were off by these amounts: static permittivity +0 to +1% (2 values); stiffness −2 to +5% (5 values); optical permittivity +1% (1 value).", "Most alloys' measured values are films' or resonators', and laboratories differ by up to about half, so that error may not all be the method's. Strained films, GaN's piezoelectric constants and hosts other than AlN, GaN and ZnO weren't checked against measurements.", "Against denser k-meshes, in three alloys, the semilocal permittivities, stiffnesses and e33 moved by 0.2% at most, and the shears' e by under 2%.", "In 8 polar cells VASP, along our DFT code's patterns of shifts, differed on average by 12.6% in the ions' part of ε33, 1.2% in e33 and 0.3% in C33.", "In 12 nitride alloys, the standard deviation between two or three quasi-random arrangements was 0 to 8% in e33, 1 to 12% in d33f and 0 to 5% in ε33."], "phases": {"wurtzite": {"static_permittivity_33": {"r²SCAN+rVV10": 13.45, "r²SCAN": 13.72, "PBEsol": 14.26, "LDA": 13.69}, "static_permittivity_11": {"r²SCAN+rVV10": 11.01, "r²SCAN": 11.08, "PBEsol": 11.68, "LDA": 11.35}, "optical_permittivity_33": {"r²SCAN+rVV10": 5.91, "r²SCAN": 5.88, "PBEsol": 6.49, "LDA": 6.38}, "optical_permittivity_11": {"r²SCAN+rVV10": 5.79, "r²SCAN": 5.76, "PBEsol": 6.33, "LDA": 6.24}, "e33_C_per_m2": {"r²SCAN+rVV10": 1.42, "r²SCAN": 1.3, "PBEsol": 1.39, "LDA": 1.51}, "e31_C_per_m2": {"r²SCAN+rVV10": -0.59, "r²SCAN": -0.56, "PBEsol": -0.56, "LDA": -0.6}, "e15_C_per_m2": {"r²SCAN+rVV10": -0.3, "r²SCAN": -0.27, "PBEsol": -0.29, "LDA": -0.32}, "d33f_pm_per_V": {"r²SCAN+rVV10": 6.39, "r²SCAN": 5.86, "PBEsol": 6.61, "LDA": 6.82}, "e31f_C_per_m2": {"r²SCAN+rVV10": -1.31, "r²SCAN": -1.2, "PBEsol": -1.28, "LDA": -1.41}, "thickness_coupling_kt2_percent": {"r²SCAN+rVV10": 7.1, "r²SCAN": 5.9, "PBEsol": 6.8, "LDA": 7.8}, "C33_GPa": {"r²SCAN+rVV10": 222, "r²SCAN": 221, "PBEsol": 210, "LDA": 221}, "C11_GPa": {"r²SCAN+rVV10": 248, "r²SCAN": 246, "PBEsol": 236, "LDA": 251}, "C12_GPa": {"r²SCAN+rVV10": 126, "r²SCAN": 121, "PBEsol": 120, "LDA": 130}, "C13_GPa": {"r²SCAN+rVV10": 113, "r²SCAN": 108, "PBEsol": 108, "LDA": 118}, "C44_GPa": {"r²SCAN+rVV10": 66, "r²SCAN": 67, "PBEsol": 63, "LDA": 65}, "sound_speed_along_c_km_per_s": {"r²SCAN+rVV10": 6.17, "r²SCAN": 6.14, "PBEsol": 5.99, "LDA": 6.1}, "gap_eV": {"r²SCAN+rVV10": 1.67, "r²SCAN": 1.67, "PBEsol": 1.27, "LDA": 1.44, "HSE06": 2.46}, "lattice_constants_A": {"r²SCAN+rVV10": [3.348, 5.286], "r²SCAN": [3.355, 5.302], "PBEsol": [3.349, 5.29], "LDA": [3.318, 5.238]}, "what_explains_them_in_r²SCAN+rVV10": {"c_over_a": 1.579, "mean_u": 0.3856, "least_and_most_buckling_of_a_column_A": [0.3, 0.75], "volume_per_cation_site_A3": 25.65, "density_g_per_cm3": 6.274, "by_element": {"Ga": {"coordination": 3.9, "bond_A": 1.962, "bader_charge_e": 1.63, "born_charge_11_33_e": [2.72, 2.8], "shift_against_N_pm_per_MV_per_cm": 0.32, "shift_against_N_pm_per_percent_of_strain": 0.7}, "Ca": {"coordination": 4.0, "bond_A": 2.287, "bader_charge_e": 1.45, "born_charge_11_33_e": [2.19, 2.3], "shift_against_N_pm_per_MV_per_cm": 0.49, "shift_against_N_pm_per_percent_of_strain": 2.61}, "Hf": {"coordination": 4.0, "bond_A": 2.048, "bader_charge_e": 2.31, "born_charge_11_33_e": [3.48, 3.84], "shift_against_N_pm_per_MV_per_cm": 0.4, "shift_against_N_pm_per_percent_of_strain": 1.89}, "N": {"coordination": 3.6, "bond_A": 1.994, "bader_charge_e": -1.71, "born_charge_11_33_e": [-2.76, -2.89]}}, "mean_stress_in_the_plane_GPa": 0.0, "effective_polar_frequency_11_33_per_cm": [494, 429], "ions'_part_of_the_permittivity_33": {"linear": 7.54, "between fields of ±1 MV/cm": 7.55}, "with_the_ions_clamped": {"e33_C_per_m2": -0.79, "C33_GPa": 357}, "ions'_part_of_e33_C_per_m2": {"linear": 2.21, "between strains of ±0.5%": 2.2}}}}, "changes": {"from": "GaN with Ca on 16.7% of the cation sites and Hf on 16.7% of the cation sites, stress-free", "the wurtzite phase's static permittivity along c": {"r²SCAN+rVV10": 0.0, "r²SCAN": 0.0, "PBEsol": 0.0, "LDA": -0.01, "methods_agree_on_the_sign": "too close to tell"}, "the wurtzite phase's e33, in C/m²": {"r²SCAN+rVV10": 0.0, "r²SCAN": 0.01, "PBEsol": 0.0, "LDA": 0.0, "methods_agree_on_the_sign": "too close to tell"}, "the wurtzite phase's d33 with its plane clamped, in pm/V": {"r²SCAN+rVV10": 0.0, "r²SCAN": 0.01, "PBEsol": 0.0, "LDA": 0.02, "methods_agree_on_the_sign": "too close to tell"}, "the wurtzite phase's thickness coupling kt², in %": {"r²SCAN+rVV10": 0.0, "r²SCAN": 0.0, "PBEsol": 0.0, "LDA": 0.0, "methods_agree_on_the_sign": "too close to tell"}, "the wurtzite phase's C33, in GPa": {"r²SCAN+rVV10": 0, "r²SCAN": 0, "PBEsol": 0, "LDA": 0, "methods_agree_on_the_sign": "too close to tell"}}, "r²SCAN+rVV10_structure_of_the_wurtzite_phase": {"cell_A": [[10.043, 0.0, 0.0], [0.0, 11.597, 0.0], [0.0, 0.0, 10.572]], "fractional_positions": {"Ga": "0.9981 0.0089 0.9963; 0.1689 0.2419 0.0008; 0.0020 0.1569 0.2490; 0.9945 0.0068 0.5036; 0.1563 0.2579 0.5031; 0.9972 0.1716 0.7486; 0.1624 0.4164 0.7449; 0.9855 0.6707 0.2614; 0.1581 0.9279 0.2572; 0.9932 0.4969 0.5134; 0.9907 0.6686 0.7419; 0.1600 0.9183 0.7488; 0.3298 0.1647 0.2608; 0.5076 0.4072 0.2616; 0.5095 0.2491 0.5011; 0.3344 0.4972 0.0160; 0.5042 0.7406 0.9975; 0.5126 0.9230 0.2614; 0.5185 0.7533 0.5037; 0.5072 0.9041 0.7462; 0.8356 0.2452 0.9926; 0.6715 0.1580 0.2585; 0.6742 0.9979 0.5058; 0.8348 0.2444 0.5038; 0.6719 0.1666 0.7413; 0.8323 0.4121 0.7452; 0.6594 0.4945 0.9973; 0.8341 0.9222 0.2597; 0.6784 0.4996 0.5061; 0.8299 0.7563 0.5101; 0.6730 0.6644 0.7460; 0.8416 0.9272 0.7477", "Ca": "0.1648 0.4043 0.2392; 0.3374 0.9946 0.0006; 0.3395 0.0013 0.4853; 0.3293 0.1592 0.7338; 0.5063 0.4186 0.7467; 0.3349 0.6831 0.7634; 0.6660 0.0050 0.9881; 0.8183 0.7601 0.9818", "Hf": "0.9952 0.4969 0.9859; 0.1486 0.7550 0.0113; 0.1558 0.7521 0.4951; 0.5021 0.2547 0.0081; 0.3384 0.6730 0.2352; 0.3307 0.4972 0.4933; 0.8327 0.4085 0.2491; 0.6720 0.6662 0.2515", "N": "0.9956 0.9979 0.1880; 0.1653 0.2184 0.1824; 0.9975 0.1683 0.4363; 0.1509 0.4234 0.4514; 0.0041 0.0103 0.6865; 0.1404 0.2632 0.6847; 0.0027 0.1738 0.9370; 0.1736 0.4141 0.9540; 0.9783 0.5153 0.1798; 0.1501 0.7538 0.2098; 0.9841 0.6590 0.4466; 0.1368 0.9145 0.4363; 0.9956 0.5012 0.7022; 0.1382 0.7585 0.6831; 0.0066 0.6595 0.9268; 0.1459 0.9121 0.9366; 0.3373 0.9953 0.2296; 0.5055 0.2448 0.2070; 0.3295 0.2020 0.4411; 0.5175 0.4180 0.4467; 0.3339 0.9636 0.6999; 0.5214 0.2393 0.6762; 0.3360 0.1843 0.9483; 0.4920 0.4229 0.9659; 0.3578 0.5014 0.2089; 0.5113 0.7592 0.1909; 0.3400 0.6743 0.4364; 0.5322 0.9040 0.4390; 0.3109 0.5000 0.6789; 0.5272 0.7473 0.6789; 0.3238 0.6653 0.9977; 0.5062 0.8839 0.9261; 0.6721 0.0007 0.2061; 0.8364 0.2404 0.1844; 0.6739 0.1642 0.4415; 0.8370 0.4119 0.4432; 0.6725 0.9999 0.6921; 0.8357 0.2505 0.6879; 0.6706 0.1925 0.9256; 0.8223 0.4119 0.9387; 0.6652 0.4924 0.1908; 0.8344 0.7580 0.2059; 0.6766 0.6624 0.4431; 0.8375 0.9180 0.4478; 0.6962 0.5102 0.6827; 0.8333 0.7562 0.6969; 0.6427 0.6443 0.9316; 0.8542 0.9367 0.9235"}}, "run_times": ["one phase's search with PET-MAD, and its r²SCAN+rVV10 relaxations in our DFT code, 2 runs (96 atoms): 206 to 270 s each on 8 vCPUs (AMD EPYC).", "one phase's r²SCAN+rVV10 relaxations in our DFT code as a clamped film, with starts and steps from PET-MAD (96 atoms): 293 s on 8 vCPUs (Intel Xeon).", "r²SCAN+rVV10 relaxations and responses to fields and strains, for 1 phase, in our DFT code (96 atoms): 150 s on one H100.", "the phases relaxed again in r²SCAN, in our DFT code, with steps from PET-MAD (96 atoms): 93 s on 8 vCPUs (AMD EPYC).", "r²SCAN relaxations and responses to fields and strains, for 1 phase, in our DFT code (96 atoms): 101 s on one H100.", "the phases relaxed again in PBEsol, in our DFT code, with steps from PET-MAD (96 atoms): 265 s on 8 vCPUs (Intel Xeon).", "PBEsol relaxations and responses to fields and strains, for 1 phase, in our DFT code (96 atoms): 85 s on one H100.", "the phases relaxed again in LDA, in our DFT code, with steps from PET-MAD (96 atoms): 158 s on 8 vCPUs (Intel Xeon).", "LDA relaxations and responses to fields and strains, for 1 phase, in our DFT code (96 atoms): 74 s on one H100.", "HSE06 single points in our DFT code, with a search for lower electronic states (96 atoms): 14 s on one H100."]}